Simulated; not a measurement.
{"formula": "Pd2PtAu2", "space_group": "R-3m", "property": "band gap", "method": {"name": "HSE06, without phonons or spin–orbit coupling", "program": "dft", "known_error": "In our tests HSE06 closed several narrow gaps, of up to 0.3 eV, and an optical one of 0.75 eV. A zero can also be false where the real crystal has a lower symmetry."}, "notes": ["The remaining notes are on the crystal's structure and ground state.", "The magnetic orders were compared without spin–orbit coupling, which is strong on Pt, and can change which is lowest."], "caution": "The crystal's structure or ground state is in some doubt; see the notes after the results.", "structure": {"cell": {"a": 2.823, "c": 34.812}, "sites": [["Pd", "6c", 0, 0, 0.3977], ["Pt", "3a", 0, 0, 0], ["Au", "6c", 0, 0, 0.2023]], "relaxed_in": "r²SCAN", "starting_structure": "a calculated one from the Alexandria database"}, "values": {"band_gap_eV": 0.0}, "ground_state": {"method": "r²SCAN", "program": "dft", "energy_above_hull_meV_per_atom": 55, "band_gap_eV": 0.0, "band_gap_with_spin_orbit_eV": 0.0, "magnetic_order": "antiferromagnetic", "kind_of_order_is_decided_in_this_method": false}, "notes_on_the_results": {"notes": ["The remaining notes are on the crystal's structure and ground state.", "The magnetic order is undecided, since the lowest states are too close to rank with confidence. DFT often gives a metal weak moments that the real one lacks, so this one's may not be real.", "Spin–orbit coupling takes the ground state's density of states at the Fermi level from 0.83 to 1.08 per eV per atom. So large a change may come from a sharp peak, and is then unreliable.", "Spin–orbit coupling takes the ground state's largest spin moment from 0.34 to 0.14 μB."]}, "run_times": {"this_property": ["HSE06 single point with band energies (10 atoms, 100 k-points, bands at 7 k-points, spin-polarised): 66 s on 16 vCPUs (AMD EPYC).", "HSE06 single point (10 atoms, 100 k-points, spin-polarised): 21 s on 16 vCPUs (AMD EPYC).", "Together these used 23 vCPU-minutes."]}}